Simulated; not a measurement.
{"formula": "Y2MgC", "space_group": "P6_3/mmc", "property": "magnetic moments under pressure", "method": {"name": "r²SCAN, from cells of slightly less and more volume with the shape and atoms relaxed, at 0 K", "program": "dft", "known_error": "In our tests of r²SCAN on three strongly magnetic metals, the net moment's fall with pressure was within 12% of the measured one in two of them, but three times too small in YFe₂, and in 29 crystals whose d ln m/d ln V was 1 or more, another meta-GGA found no magnetic order in half, and typically differed by a factor of two in the rest."}, "caution": "The crystal's structure or ground state is in some doubt; see the notes after the results.", "values": {"log_moment_slope_with_log_volume": 0.27, "hydrostatic_bulk_modulus_GPa": 53.0}, "structure": {"cell": {"a": 3.585, "c": 17.239}, "sites": [["Y", "4f", "1/3", "2/3", 0.5783], ["Mg", "2c", "1/3", "2/3", 0.25], ["C", "2a", 0, 0, 0]], "relaxed_in": "r²SCAN", "starting_structure": "a calculated one from the Alexandria database"}, "ground_state": {"method": "r²SCAN", "program": "dft", "energy_above_hull_meV_per_atom": 27, "magnetic_order": "antiferromagnetic"}, "notes_on_the_results": {"notes": ["With 2% less and more volume (steps of 0.02 in ln V), and the shape and atoms relaxed, in the same magnetic order, the pressure changes by +1.10 and −1.02 GPa, which is a bulk modulus of 53.0 GPa. Each 1% of volume changes a by 0.28% and c by 0.44%.", "The integral of the spin density's size, which is 0.26 μB per atom, changes by −0.52% when squeezed and by +0.56% when stretched, so d ln m/d ln V is 0.27.", "The remaining notes are on the crystal's structure and ground state.", "Only some starts reach its moments, and DFT often gives such a metal moments that the real one lacks, so this one's may not be real."]}, "run_times": {"this_property": ["r²SCAN relaxation in a fixed cell, 5 runs (8 atoms, 588 k-points, spin-polarised): from 16 s (2 steps) to 31 s (3 steps) on 16 vCPUs (AMD EPYC), summing to 1.8 min."]}}